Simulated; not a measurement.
{"formula": "Ac2H4Te", "space_group": "R-3m", "property": "orbital make-up of the electronic states", "method": {"name": "r²SCAN, with Löwdin's projections of the states", "program": "our DFT code", "known_error": "In our tests on 61 crystals, our DFT code and VASP agreed within 0.05 eV on a centre and 1 point on a share nine times in ten, but another choice of orbitals often changes a share by 10 to 60% of itself, and typically moves a centre by 0.1 eV, or by 0.3 for an early metal's d and 0.7 for a metal's p."}, "notes": ["Our DFT code projects the states on free atoms' orbitals, made orthogonal by Löwdin's method, and our own script averages over energy, so counts and shares are approximate.", "A shell's centre is the mean energy of the middle 80% of its filled states, over all its element's atoms, and its marks are the means around their 10% and 90% points. Its count includes its share of the bonds, so a formally empty shell has one too.", "Energies are from the valence-band top, and states are counted down to −12 eV, or −17 for Ac 6d, Te 5s and Te 5p. A shell may have gaps between its marks, so its centre is a mean and needn't be a level. Weight in a distant band can pull a mark far out, and the centre too.", "The shares of the highest filled and the lowest empty state are means over any states that are degenerate with them. Those within 0.3 eV can differ, since a flatter band nearby can outweigh that state.", "The rest of the states lies in shells that aren't named, such as most elements' outer s, or in no orbital, as between the atoms. Most metals' empty p shells aren't projected on, so their neighbours' counts and shares take in part of that weight.", "The d shell of Ac is wide enough to take in part of the neighbours' states, so its weight in the filled states can be too high.", "The f shell of Ac is empty in the free atom, so its count is mixed in from other states, and its weight in the filled states depends much on the projection.", "r²SCAN puts the empty f levels of Ac too low, so their share of the lowest empty states can be too high.", "These states are calculated without spin–orbit coupling, which would split Te 5p.", "The remaining notes are on the crystal's structure and ground state.", "The gap in r²SCAN is typically 20 to 30% too narrow, by our tests.", "With spin–orbit coupling a gap in r²SCAN is usually too narrow, so it needn't be nearer the real one than the gap without."], "values": {"filled_shells": {"Ac 6d": {"electrons_per_atom": 1.9, "centre_eV": null, "lower_mark_eV": null, "upper_mark_eV": -0.8}, "Ac 5f": {"electrons_per_atom": 0.4, "centre_eV": -1.55, "lower_mark_eV": -5.3, "upper_mark_eV": -0.5}, "H 1s": {"electrons_per_atom": 1.1, "centre_eV": -2.12, "lower_mark_eV": -3.5, "upper_mark_eV": -1.0}, "Te 5s": {"electrons_per_atom": 1.6, "centre_eV": -9.58, "lower_mark_eV": -10.4, "upper_mark_eV": -9.5}, "Te 5p": {"electrons_per_atom": 4.4, "centre_eV": -1.17, "lower_mark_eV": -2.7, "upper_mark_eV": -0.4}}, "shares_within_0.3_eV_of_the_valence_band_top_percent": {"Te 5p": 69, "Ac 6d": 16, "H 1s": 7, "Ac 5f": 7, "the rest": 1}, "shares_within_0.3_eV_of_the_conduction_band_bottom_percent": {"Ac 6d": 72, "Ac 5f": 16, "Te 5p": 5, "H 1s": 2, "Te 5s": 1, "the rest": 4}, "shares_of_the_highest_filled_state_percent": {"Te 5p": 56, "H 1s": 22, "Ac 5f": 12, "Ac 6d": 9, "the rest": 1}, "shares_of_the_lowest_empty_state_percent": {"Ac 6d": 66, "Ac 5f": 17, "Te 5p": 8, "H 1s": 1, "the rest": 8}}, "structure": {"cell": {"a": 4.3, "c": 24.753}, "sites": [["Ac", "6c", 0, 0, 0.2392], ["H", "6c", 0, 0, 0.1367], ["H", "6c", 0, 0, 0.4354], ["Te", "3a", 0, 0, 0]], "relaxed_in": "r²SCAN", "starting_structure": "a calculated one from the Alexandria database"}, "ground_state": {"method": "r²SCAN", "program": "our DFT code", "energy_above_hull_meV_per_atom": 0, "magnetic_order": "none"}, "notes_on_the_results": {"notes": ["Part of Ac 6d lies far down, among the s bands, which pull its lower mark down to −6.5 eV, and can pull its centre too, which comes out at −2.10 eV, so neither is given as a value."]}, "run_times": {"this_property": ["Our DFT code, r²SCAN single point with density of states (7 atoms, 7×7×7 k-mesh, 15×15×15 k-mesh for the density of states): 10 s on 16 vCPUs (AMD EPYC)."]}}